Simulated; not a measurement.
{"formula": "CuGa2Te3I", "space_group": "Cm", "property": "effective masses", "method": {"name": "r²SCAN+rVV10 without spin–orbit coupling or phonons, as the bare bands' conductivity masses, averaged over each edge's carriers at 300 K", "program": "The DFT code and BoltzTraP2 26.3.1", "known_error": "In our tests against HSE06 with spin–orbit coupling, r²SCAN's mean masses were 8% off for the electrons of 12 semiconductors and 13% off for the holes of nine, which were mostly too light."}, "notes": ["A carrier's mass is the harmonic mean over directions.", "The distance to the next band is the least at one k-point, among the states within 0.1 eV of the edge.", "Spin–orbit coupling on its heavy atoms can change the masses markedly.", "Coordinates of k are in the reciprocal axes of the conventional cell.", "The remaining notes are on the crystal's structure and ground state.", "r²SCAN binds monovalent Cu in halides too weakly against divalent Cu and the metal, by 0.3 to 0.5 eV for each Cu atom in our tests against measurement. So it makes the real CuCl, CuBr and CuI unstable, and halides with less Cu too stable.", "r²SCAN+rVV10 puts Cu's and Ag's filled d levels too high, so such a compound's gap is typically 0.6 to 1.1 eV too narrow, and can close.", "With spin–orbit coupling a gap in r²SCAN+rVV10 is usually too narrow, so it needn't be nearer the real one than the gap without."], "structure": {"cell": {"a": 13.91, "b": 4.183, "c": 7.371, "beta": 99.05}, "sites": [["Cu", "2a", 0, 0, 0], ["Ga", "2a", 0.2535, 0, 0.7362], ["Ga", "2a", 0.4999, 0, 0.4947], ["Te", "2a", 0.4435, 0, 0.8193], ["Te", "2a", 0.6932, 0, 0.5269], ["Te", "2a", 0.9327, 0, 0.3008], ["I", "2a", 0.1911, 0, 0.0491]], "relaxed_in": "r²SCAN+rVV10", "starting_structure": "a calculated one, made by putting other elements into a structure from the Materials Project or the Crystallography Open Database and relaxing it with the learned potential PET-OMat"}, "values": {"electron_mass_mₑ": 0.33, "electron_masses_by_direction_mₑ": {"along b": 0.18, "at 4° from c": 0.36, "at 4° from the normal to the bc plane": 1.8}, "electron_density_of_states_mass_mₑ": 0.56, "effective_density_of_conduction_states_at_300_K_per_cm3": 1e+19, "conduction_bottom_at": "near k = (0.87, 0, −0.01)", "distance_to_the_next_conduction_band_eV": 0.14, "hole_mass_mₑ": 0.51, "hole_masses_by_direction_mₑ": {"along b": 0.21, "at 4° from the normal to the ab plane": 1.0, "at 4° from a": 18}, "hole_density_of_states_mass_mₑ": 1.6, "effective_density_of_valence_states_at_300_K_per_cm3": 4.9e+19, "valence_top_at": "Γ", "distance_to_the_next_valence_band_eV": 0.13}, "ground_state": {"method": "r²SCAN+rVV10", "program": "dft", "energy_above_hull_meV_per_atom": 23, "magnetic_order": "none"}, "run_times": {"this_property": ["r²SCAN+rVV10 single point with band energies, 5 runs (7 atoms, 120 k-points): from 11 s (bands at 245 k-points) to 30 s (bands at 320 k-points) on 16 vCPUs, summing to 1.7 min.", "r²SCAN+rVV10 single point with band energies (7 atoms, 120 k-points, bands at 1 k-point): 19 s on 4 vCPUs (Intel Xeon).", "BoltzTraP2, band interpolation and Boltzmann transport (7 atoms, 5 bands, 573 irreducible k-points): 7 s on 4 vCPUs (AMD EPYC).", "Together these used 29 vCPU-minutes."]}}